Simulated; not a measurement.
{"formula": "C18H18Cl2F4N2Pd", "space_group": "P-1", "property": "refractive index and optical absorption", "method": {"name": "r²SCAN+rVV10 by independent particles, moved to HSE06's gap, without excitons, local fields, phonons or spin–orbit coupling", "program": "dft", "known_error": "In our tests on three crystals of molecules or rare-gas atoms the refractive index was 6 to 9% too high, partly because their relaxed cells are denser than the measured ones."}, "notes": ["If this gap lies between the filled and the empty d levels of Pd, excitations within that shell can absorb light far below it.", "The onsets rest on HSE06's gap, which is too narrow in such crystals, and leave out excitons, which lower a real edge and so take back much of that error, or reverse it. In our two tests, that gap lay 0.3 and 0.4 eV above the measured edge of absorption.", "Coordinates of k are in the reciprocal axes of the conventional cell.", "The remaining notes are on the crystal's structure and ground state.", "In a crystal of molecules, the gap in r²SCAN+rVV10 was typically 35 to 45% narrower than by G₀W₀ in our tests."], "caution": "Some of these results are doubtful; see the notes after them.", "structure": {"cell": {"a": 7.346, "b": 8.002, "c": 9.126, "alpha": 114.24, "beta": 104.17, "gamma": 95.25}, "sites": [["N", "2i", 0.1862, 0.8327, 0.0194], ["H", "2i", 0.1015, 0.4563, 0.8864], ["H", "2i", 0.1121, 0.0138, 0.2917], ["H", "2i", 0.2435, 0.8986, 0.3985], ["H", "2i", 0.2308, 0.3595, 0.4255], ["H", "2i", 0.3046, 0.9246, 0.8047], ["H", "2i", 0.3652, 0.092, 0.3892], ["H", "2i", 0.3773, 0.6114, 0.1926], ["H", "2i", 0.493, 0.6882, 0.0743], ["H", "2i", 0.449, 0.1772, 0.7026], ["Pd", "1a", 0, 0, 0], ["C", "2i", 0.1495, 0.5122, 0.8092], ["C", "2i", 0.1612, 0.3925, 0.6529], ["C", "2i", 0.2025, 0.7047, 0.8627], ["C", "2i", 0.2465, 0.9686, 0.3186], ["C", "2i", 0.2248, 0.4536, 0.549], ["C", "2i", 0.2832, 0.8418, 0.1617], ["C", "2i", 0.2639, 0.7747, 0.7621], ["C", "2i", 0.2755, 0.646, 0.6095], ["C", "2i", 0.4352, 0.7344, 0.1801], ["Cl", "2i", 0.2539, 0.2513, 0.0941], ["F", "2i", 0.1059, 0.2063, 0.599], ["F", "2i", 0.3392, 0.7107, 0.5117]], "relaxed_in": "r²SCAN+rVV10", "starting_structure": "a measured one from the Crystallography Open Database"}, "values": {"refractive_index_at_long_wavelengths": 1.75, "electronic_permittivity": 3.05, "refractive_index_at_589_nm": 1.79, "refractive_index_at_589_nm_by_polarisation": {"at 23° from a": 1.67, "at 22° from c": 1.82, "at 46° from b": 1.87}, "birefringence_at_long_wavelengths": 0.179, "birefringence_at_589_nm": 0.199, "abbe_number": 25, "onset_of_direct_absorption_at_1_per_μm_eV": 4.19, "onset_above_band_gap_eV": 0.3, "onset_of_direct_absorption_at_10_per_μm_eV": 4.66, "direct_absorption_at_589_nm_per_μm": 0, "efficiency_of_an_ideal_solar_cell_0.5_μm_thick_by_direct_absorption_percent": 0.0}, "ground_state": {"method": "r²SCAN+rVV10", "program": "dft", "energy_above_hull_meV_per_atom": 235, "magnetic_order": "none"}, "notes_on_the_results": {"notes": ["Every transition is moved up by 1.28 eV, which makes the least direct gap 3.91 eV, as in HSE06. That is also its band gap, to within 0.02 eV.", "The transition across r²SCAN+rVV10's least direct gap, at the zone-boundary point k = (0, 0, 0.5), is forbidden or nearly so: its Kane energy 2|p|²/m is under 0.01 eV. The first transition at that point whose mean Kane energy is 1 eV or more lies 1.97 eV higher.", "Some polarisation reaches 1 per μm at 4.14 eV, but from 4.32 to 4.53 eV none does, and only at 4.69 eV do they all. The first polarisation lies at 26° from a and the last at 39° from a, 63° apart. In between, the strongest absorption falls back to 0.00 per μm, at 4.45 eV.", "Up to 11 eV, the mean ε₂, smoothed by 0.1 eV, has 5 peaks, of which the lowest in energy and the most prominent are 2.2 at 4.8 eV, 5.0 at 5.8 eV, 4.8 at 6.7 eV and 1.8 at 8.0 eV.", "Spin–orbit coupling, which is left out, narrows the band gap by 0.06 eV, and may move the onsets by as much.", "A weaker band lies below the main absorption, and the onset at 1 per μm may be either's.", "The remaining notes are on the crystal's structure and ground state.", "The crystal's relaxation moved far from the starting structure.", "Its volume ends 8% smaller than in the measured structure from which it began. The calculation leaves out thermal and zero-point expansion."]}, "run_times": {"this_property": ["HSE06 single point with band energies (45 atoms, 3×3×3 k-mesh, bands at 7 k-points): 29 s on 32 vCPUs (Intel Xeon).", "r²SCAN+rVV10 single point with independent-particle optics (45 atoms, 45 k-points, 196 bands, k·p interpolation between the k-points): 44 s on 16 vCPUs (Intel Xeon).", "r²SCAN+rVV10 single point with independent-particle optics (45 atoms, 45 k-points, 1 k-point for the optics, 69 empty bands): 46 s on 16 vCPUs (Intel Xeon).", "Together these used 39 vCPU-minutes."]}}